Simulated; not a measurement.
{"formula": "Cs2RbHg2Br7", "space_group": "I4/mmm", "property": "orbital make-up of the electronic states", "method": {"name": "r²SCAN+rVV10, with Löwdin's projections of the states", "program": "our DFT code", "known_error": "In our tests on 61 crystals, our DFT code and VASP agreed within 0.05 eV on a centre and 1 point on a share nine times in ten, but another choice of orbitals often changes a share by 10 to 60% of itself, and typically moves a centre by 0.1 eV, or by 0.3 for an early metal's d and 0.7 for a metal's p."}, "notes": ["Our DFT code projects the states on free atoms' orbitals, made orthogonal by Löwdin's method, and our own script averages over energy, so counts and shares are approximate.", "A shell's centre is the mean energy of the middle 80% of its filled states, over all its element's atoms, and its marks are the means around their 10% and 90% points. Its count includes its share of the bonds, so a formally empty shell has one too.", "Energies are from the valence-band top, and states are counted down to −17 eV. A shell may have gaps between its marks, so its centre is a mean and needn't be a level. Weight in a distant band can pull a mark far out, and the centre too.", "The shares of the highest filled and the lowest empty state are means over any states that are degenerate with them. Those within 0.3 eV can differ, since a flatter band nearby can outweigh that state.", "The empty d shell of Cs isn't projected on, so the other atoms' shares take in part of that weight.", "These states are calculated without spin–orbit coupling, which would split Br 4p, Cs 5p, Hg 5d and Rb 4p."], "caution": "Some of these results are doubtful; see the notes after them.", "values": {"filled_shells": {"Cs 5p": {"electrons_per_atom": 6.0, "centre_eV": -7.34, "lower_mark_eV": -7.4, "upper_mark_eV": -7.2}, "Rb 4p": {"electrons_per_atom": 6.0, "centre_eV": -9.82, "lower_mark_eV": -9.9, "upper_mark_eV": -9.8}, "Hg 5d": {"electrons_per_atom": 10.0, "centre_eV": -6.04, "lower_mark_eV": -6.5, "upper_mark_eV": -4.9}, "Br 4p": {"electrons_per_atom": 5.6, "centre_eV": -1.68, "lower_mark_eV": -3.9, "upper_mark_eV": -0.7}}, "shares_within_0.3_eV_of_the_valence_band_top_percent": {"Br 4p": 86, "Hg 5d": 13, "the rest": 1}, "shares_within_0.3_eV_of_the_conduction_band_bottom_percent": {"Br 4p": 33, "Hg 5d": 1, "the rest": 66}, "shares_of_the_highest_filled_state_percent": {"Br 4p": 84, "Hg 5d": 15}, "shares_of_the_lowest_empty_state_percent": {"Br 4p": 30, "Hg 5d": 1, "the rest": 69}}, "structure": {"cell": {"a": 5.552, "c": 28.228}, "sites": [["Cs", "4e", 0, 0, 0.1769], ["Rb", "2a", 0, 0, 0], ["Hg", "4e", 0, 0, 0.4001], ["Br", "2b", 0, 0, 0.5], ["Br", "4e", 0, 0, 0.3037], ["Br", "8g", 0, 0.5, 0.0906]], "relaxed_in": "r²SCAN+rVV10", "starting_structure": "a calculated one from the Alexandria database"}, "ground_state": {"method": "r²SCAN+rVV10", "program": "our DFT code", "energy_above_hull_meV_per_atom": 22, "magnetic_order": "none"}, "notes_on_the_results": {"notes": ["The highest energy at which Cs 5p holds most of the states is −7.28 eV, and the next band begins 0.55 eV above that. The highest energy at which Rb 4p holds most of the states is −9.78 eV, and the next band begins 2.35 eV above that.", "The rest of the states lies in shells that aren't named, such as most elements' outer s, or in no orbital, as between the atoms. At the conduction-band bottom it is so large that the named shells are a poor description. Most metals' empty p shells aren't projected on, so their neighbours' counts and shares take in part of that weight.", "The remaining notes are on the crystal's structure and ground state.", "In r²SCAN+rVV10, a gap as narrow as this crystal's is often half the real one, or less."]}, "run_times": {"this_property": ["Our DFT code, r²SCAN+rVV10 single point with density of states (12 atoms, 6×6×6 k-mesh, 10×10×10 k-mesh for the density of states): 50 s on 16 vCPUs (Intel Xeon)."]}}